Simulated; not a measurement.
{"formula": "Na4Dy3TmSe8", "space_group": "R-3m", "property": "relaxed structure and formation energy", "method": {"name": "r²SCAN+rVV10", "program": "our DFT code"}, "notes": ["A learned potential took the relaxation's first steps, and DFT finished it. No distortion of lower symmetry was looked for, except any that an order of spins or orbitals brings, so the crystal may be unstable against one.", "The hull is built from a list of measured and predicted phases of these elements, in the same method. Most of those were relaxed by a learned potential and then loosely by DFT, which in a few left the potential's cell as it was.", "A label such as Na1 counts that element's sites, in the structure's order.", "The formation energy is relative to bcc Na, hcp Dy (taken without spin, though weak 5d moments would lower that metal by about 20 meV per atom in r²SCAN with 4f frozen), hcp Tm (taken without spin, though weak 5d moments would lower that metal by about 25 meV per atom in r²SCAN with 4f frozen) and trigonal Se.", "Our list of phases has no other structure of this formula, so none was compared.", "Dy and Tm are calculated as trivalent, with their 4f electrons held in the core, so those moments and levels are left out. Their PAW files are pslibrary's, regenerated with an added f projector that was set by agreement with VASP.", "Holding 4f in the core leaves false steps in formation energy from one lanthanide to the next. The energy above the hull mostly cancels these steps. A frozen 4f shell overstates the lanthanides' contraction. In our r²SCAN tests against measured cells, insulators' volumes were typically 2% too large with Pr or Nd and 1 to 2% too small with Dy to Tm, against 0.5% too large with Y, La or Lu. Tm's empty 4f level may really lie below the conduction band, and narrow the gap.", "The gap in r²SCAN+rVV10 is usually too narrow, unless a real 4f level lies inside it."], "caution": "Some of these results are doubtful; see the notes after them.", "structure": {"cell": {"a": 8.178, "c": 20.588}, "sites": [["Na", "3a", 0, 0, 0], ["Na", "9e", 0.5, 0, 0], ["Dy", "9d", 0.5, 0, 0.5], ["Tm", "3b", 0, 0, 0.5], ["Se", "6c", 0, 0, 0.2444], ["Se", "18h", 0.1652, 0.8348, 0.5772]], "relaxed_in": "r²SCAN+rVV10", "before_relaxation": {"source": "a calculated one from the Alexandria database", "space_group": "R-3m", "cell": {"a": 8.266, "c": 21.019}, "sites": [["Na", "3a", 0, 0, 0], ["Na", "9e", 0.5, 0, 0], ["Dy", "9d", 0.5, 0, 0.5], ["Tm", "3b", 0, 0, 0.5], ["Se", "6c", 0, 0, 0.2432], ["Se", "18h", 0.1653, 0.8347, 0.5761]]}}, "values": {"formation_energy_eV_per_atom": -1.993, "energy_above_hull_meV_per_atom": 1, "band_gap_eV": 2.17, "density_g_per_cm3": 5.77, "volume_Å3_per_atom": 24.84, "magnetic_order_without_4f_moments": "none", "dimensions_of_bonding": 3, "is_polar": false, "nearest_neighbours_Å": {"Tm–Se": 2.83, "Dy–Se": 2.85, "Na–Se": 2.99}, "neighbours": {"Na1": "6 Se at 3.01 Å [NaSe₆ octahedron, angles 86 to 94°]", "Na2": "6 Se at 2.99 Å [NaSe₆ octahedron, angles 85 to 95°]", "Dy": "6 Se at 2.85 Å [DySe₆ octahedron]", "Tm": "6 Se at 2.83 Å [TmSe₆ octahedron]", "Se1": "3 Dy at 2.85 Å and 3 Na at 2.99 Å", "Se2": "1 Tm at 2.83 Å, 2 Dy at 2.85 Å and 3 Na (2 at 2.99 and 1 at 3.01 Å)"}, "lowest_mixture_of_other_formulas": [{"formula": "NaDySe2", "space_group": "R-3m", "share_of_atoms": 0.75, "formation_energy_eV_per_atom": -1.995, "structure_is_from": "the Materials Project"}, {"formula": "NaTmSe2", "space_group": "R-3m", "share_of_atoms": 0.25, "formation_energy_eV_per_atom": -1.99, "structure_is_by_analogy": true}], "energy_above_that_mixture_meV_per_atom": 1}, "notes_on_the_results": {"notes": ["Through its 6 Se, Na1 shares edges with 6 Na and 6 Dy, and corners with 6 Tm. Through its 6 Se, Na2 shares edges with 6 Na, 4 Dy and 2 Tm, and corners with 6 Dy. Through its 6 Se, Dy shares edges with 6 Na, 4 Dy and 2 Tm, and corners with 6 Na. Through its 6 Se, Tm shares edges with 6 Na and 6 Dy, and corners with 6 Na.", "No moments survive from a start with parallel spins.", "Whether the band gap is direct is left open, since the calculated cell is nearly 4 copies of a smaller one, whose bands it folds together."], "on_the_method": {"known_error": "On compounds with a large volume per atom in our tests, it missed measured formation enthalpies by 0.06 eV per atom and volumes by 1.7% on average. Its competing phases and elements may have used any of our builds. Put on one zero, their energies agreed within 0.13 meV per atom in nine of ten, but about one magnetic run in fifty ended in another state."}}, "run_times": {"relaxation_and_ground_state": ["The learned potential PET-OMat, first guess at the structure, which DFT may not use (16 atoms): 7 s on 4 vCPUs (Intel Xeon).", "Our DFT code, r²SCAN+rVV10 single point, 2 runs (16 atoms): 25 s (100 k-points) and 29 s (3×3×3 k-mesh, spin-polarised) on 4 vCPUs (Intel Xeon).", "Our DFT code, r²SCAN+rVV10 relaxation (16 atoms, 3×3×3 k-mesh, 5 steps): 13 s on 16 vCPUs (Intel Xeon).", "Our DFT code, r²SCAN+rVV10 single point with band energies (16 atoms, 3×3×3 k-mesh, bands at 35 k-points): 5 s on 16 vCPUs (AMD EPYC).", "Our DFT code, r²SCAN+rVV10 single point with band energies (16 atoms, 3×3×3 k-mesh, bands at 3 k-points): 22 s on 4 vCPUs (Intel Xeon).", "Together these used 10 vCPU-minutes."]}}